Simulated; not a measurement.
{"formula": "CsTe4", "space_group": "P2_1/c", "property": "relaxed structure and formation energy", "method": {"name": "r²SCAN+rVV10", "program": "dft", "known_error": "On compounds with a large volume per atom in our tests, it missed measured formation enthalpies by 0.06 eV per atom and volumes by 1.7% on average. Its competing phases and elements may have used any of our builds. Put on one zero, their energies agreed within 0.13 meV per atom in nine of ten, but about one magnetic run in fifty ended in another state."}, "notes": ["A learned potential took the relaxation's first steps, and DFT finished it. No distortion of lower symmetry was looked for, except any that an order of spins or orbitals brings, so the crystal may be unstable against one.", "The values with spin–orbit coupling rest on a further run, with no atom moved. All the others leave it out.", "The hull is built from a list of measured and predicted phases of these elements, in the same method. Most of those were relaxed by a learned potential and then loosely by DFT, which in a few left the potential's cell as it was.", "A label such as Te1 counts that element's sites, in the structure's order.", "The formation energy is relative to bcc Cs and trigonal Te.", "Our list of phases has no other structure of this formula, so none was compared.", "Without spin–orbit coupling, a narrow gap in r²SCAN+rVV10 of a compound of Sb, Te, Hg or Tl can be too wide as well as too narrow."], "caution": "Some of these results are doubtful; see the notes after them.", "values": {"formation_energy_eV_per_atom": -0.48, "energy_above_hull_meV_per_atom": 0, "cohesive_energy_eV_per_atom": 2.64, "band_gap_eV": 0.62, "gap_is_direct": true, "least_direct_gap_eV": 0.62, "density_g_per_cm3": 5.27, "volume_Å3_per_atom": 40.52, "magnetic_order": "none", "formation_energy_with_spin_orbit_eV_per_atom": -0.477, "band_gap_with_spin_orbit_eV": 0.52, "least_direct_gap_with_spin_orbit_eV": 0.52, "dimensions_of_bonding": 3, "is_polar": false, "nearest_neighbours_Å": {"Te–Te": 2.76, "Cs–Te": 3.85}, "neighbours": {"Cs": "9 Te at 3.85 to 4.29 Å [1 more Te at 4.44 Å]", "Te1": "2 Te at 2.79 and 2.94 Å (96° apart) and 3 Cs (1 at 3.95, 1 at 3.99 and 1 at 4.05 Å)", "Te2": "3 Te (1 at 2.76, 1 at 3.12 and 1 at 3.34 Å) and 3 Cs (1 at 3.88, 1 at 3.94 and 1 at 4.29 Å)", "Te3": "4 Te at 2.87 to 3.34 Å and 1 Cs at 4.01 Å", "Te4": "2 Te at 2.76 and 2.87 Å (102° apart) and 2 Cs at 3.85 and 4.01 Å"}, "lowest_mixture_of_other_formulas": [{"formula": "Cs2Te5", "space_group": "Cmcm", "share_of_atoms": 0.7, "formation_energy_eV_per_atom": -0.686, "structure_is_from": "the Materials Project"}, {"formula": "Te", "share_of_atoms": 0.3}], "energy_above_that_mixture_meV_per_atom": 0}, "structure": {"cell": {"a": 7.907, "b": 7.283, "c": 14.117, "beta": 94.49}, "sites": [["Cs", "4e", 0.1423, 0.1214, 0.3486], ["Te", "4e", 0.1226, 0.6133, 0.4644], ["Te", "4e", 0.3427, 0.5168, 0.2117], ["Te", "4e", 0.3779, 0.559, 0.6248], ["Te", "4e", 0.4581, 0.1936, 0.567]], "relaxed_in": "r²SCAN+rVV10", "before_relaxation": {"source": "a calculated one from the Materials Project", "space_group": "P2_1/c", "cell": {"a": 8.072, "b": 7.371, "c": 14.318, "beta": 94.95}, "sites": [["Cs", "4e", 0.1424, 0.1221, 0.3502], ["Te", "4e", 0.1239, 0.6085, 0.4666], ["Te", "4e", 0.3474, 0.5159, 0.2105], ["Te", "4e", 0.3773, 0.555, 0.625], ["Te", "4e", 0.4598, 0.1949, 0.5694]]}}, "notes_on_the_results": {"notes": ["With a gap as narrow as this crystal's, r²SCAN+rVV10 can put the wrong valley lowest, as it does in Ge.", "The relaxed crystal is itself among the listed phases, one from the Materials Project, and the Materials Project or the COD lists a sample in its space group.", "No moments survive from a start with parallel spins.", "The band gap is direct, at the zone-boundary point k = (0.5, 0, 0). Here k is in the reciprocal axes of the conventional cell."]}, "run_times": {"relaxation_and_ground_state": ["r²SCAN+rVV10 single point, 2 runs (20 atoms): 13 s (18 k-points) and 26 s (12 k-points, spin-polarised) on 4 vCPUs (Intel Xeon 6975P-C).", "r²SCAN+rVV10 relaxation (20 atoms, 24 k-points, 10 steps): 1.9 min on 4 vCPUs (Intel Xeon Platinum 8488C).", "r²SCAN+rVV10 relaxation (20 atoms, 60 k-points, 2 steps): 16 s on 16 vCPUs (AMD EPYC).", "r²SCAN+rVV10 single point with band energies (20 atoms, 36 k-points, bands at 85 k-points): 4 s on one H100 GPU.", "r²SCAN+rVV10 single point with band energies (20 atoms, 36 k-points, bands at 26 k-points): 33 s on 4 vCPUs (AMD EPYC 9R45).", "r²SCAN+rVV10+SOC single point with band energies (20 atoms, 18 k-points, bands at 13 k-points): 4 s on one H100 GPU.", "Together these used 17 vCPU-minutes and 7 s of an H100."]}}